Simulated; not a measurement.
{"formula": "LaY3Ru", "space_group": "P-1", "property": "relaxed structure and formation energy", "method": {"name": "r²SCAN", "program": "dft", "known_error": "On alloys and other crystals with few anions or none in our tests, it missed measured formation enthalpies by 0.05 eV per atom and volumes by 1.5% on average. Its competing phases and elements may have used any of our builds. Put on one zero, their energies agreed within 0.13 meV per atom in nine of ten, but about one magnetic run in fifty ended in another state."}, "notes": ["In our tests the cohesive energies of 22 transition metals missed by 0.4 eV per atom on average, and a compound carries its elements' errors in proportion.", "The states at the Fermi level are averaged over about 0.1 eV.", "A label such as Y1 counts that element's sites, in the structure's order.", "The formation energy is relative to double hcp La, hcp Y (ferromagnetic in r²SCAN, unlike the real metal; the moments lower that metal by about 40 meV per Y atom) and hcp Ru.", "Our list of phases has no other structure of this formula, so none was compared."], "structure": {"cell": {"a": 6.934, "b": 7.257, "c": 7.322, "alpha": 63.9, "beta": 89.24, "gamma": 71.23}, "sites": [["La", "2i", 0.22, 0.2594, 0.4189], ["Y", "2i", 0.1822, 0.7959, 0.8958], ["Y", "2i", 0.2823, 0.7409, 0.3931], ["Y", "2i", 0.3067, 0.2735, 0.9373], ["Ru", "2i", 0.47, 0.4409, 0.2259]], "relaxed_in": "r²SCAN", "before_relaxation": {"source": "a calculated one from the Alexandria database", "space_group": "P-1", "cell": {"a": 6.976, "b": 7.141, "c": 7.269, "alpha": 64.82, "beta": 89.24, "gamma": 70.79}, "sites": [["La", "2i", 0.2096, 0.2598, 0.4225], ["Y", "2i", 0.1724, 0.8008, 0.9039], ["Y", "2i", 0.287, 0.7418, 0.3955], ["Y", "2i", 0.3108, 0.275, 0.9371], ["Ru", "2i", 0.4708, 0.4315, 0.2254]]}}, "values": {"formation_energy_eV_per_atom": -0.182, "energy_above_hull_meV_per_atom": 55, "cohesive_energy_eV_per_atom": 4.7, "band_gap_eV": 0.0, "states_at_fermi_level_per_eV_per_atom": 0.86, "unenhanced_sommerfeld_coefficient_mJ_per_K2_per_mol_of_atoms": 2.04, "density_g_per_cm3": 5.43, "volume_Å3_per_atom": 30.97, "magnetic_order": "antiferromagnetic", "kind_of_order_is_decided_in_this_method": true, "net_moment_μB_per_formula_unit": 0.0, "dimensions_of_bonding": 3, "is_polar": false, "nearest_neighbours_Å": {"La–Ru": 2.55, "Y–Ru": 2.79}, "neighbours": {"La": "1 Ru at 2.55 Å and 10 Y at 3.53 to 4.02 Å", "Y1": "2 Ru at 2.79 and 2.86 Å (66° apart), 5 Y at 3.48 to 3.70 Å and 2 La at 3.71 and 3.87 Å", "Y2": "2 Ru at 2.81 and 2.90 Å (104° apart), 4 Y at 3.51 to 3.72 Å and 4 La (1 at 3.58, 2 at 3.73 and 1 at 3.74 Å)", "Y3": "2 Ru at 2.82 and 3.23 Å, 5 Y at 3.48 to 3.72 Å and 1 La at 3.53 Å", "Ru": "1 La at 2.55 Å, 6 Y at 2.79 to 3.23 Å and 1 Ru at 3.09 Å"}, "lowest_mixture_of_other_formulas": [{"formula": "Y3Ru", "space_group": "Pnma", "share_of_atoms": 0.6, "formation_energy_eV_per_atom": -0.293, "structure_is_from": "the Materials Project"}, {"formula": "La4Ru", "space_group": "I4_1/amd", "share_of_atoms": 0.25, "formation_energy_eV_per_atom": null, "structure_is_from": "Alexandria"}, {"formula": "Y", "share_of_atoms": 0.15}], "energy_above_that_mixture_meV_per_atom": 55}, "notes_on_the_results": {"notes": ["DFT reaches this structure both by itself and after a learned potential has taken the relaxation's first steps. No distortion of lower symmetry was looked for, except any that an order of spins or orbitals brings, so the crystal may be unstable against one.", "The hull is built from a list of measured and predicted phases of these elements, in the same method. Most of those were relaxed by a learned potential and then loosely by DFT, which in a few left the potential's cell as it was. Unlike the crystal, the competing phases and elements weren't searched for opposed orders of spins that no one atom holds, which could lower some of them.", "Each spin is spread over several atoms or lies between them. The spin density's absolute value adds up to 1.16 μB per formula unit, and the moments within atomic spheres, without their signs, to 0.25. The state that counts as parallel spins has a net moment of 0.44 μB per formula unit, though part of that state's own spin density is opposed, so that its absolute value adds up to 0.67. DFT often gives a metal weak moments that the real one lacks, so this one's may not be real."]}, "run_times": {"relaxation_and_ground_state": ["The learned potential PET-MAD, first guess at the structure, which DFT may not use (10 atoms): 13 s on 4 vCPUs (AMD EPYC).", "r²SCAN single point, 2 runs (10 atoms, 36 k-points, spin-polarised): 74 s to 2.3 min each on 4 vCPUs (Intel Xeon).", "r²SCAN single point, 13 runs (10 atoms): from 9 s (120 k-points, light settings) to 1.8 min (294 k-points, spin-polarised) on 16 vCPUs, summing to 9.7 min.", "r²SCAN relaxation, 3 runs (10 atoms): from 7 s (48 k-points, 4 steps) to 1.9 min (150 k-points, spin-polarised, 6 steps) on 16 vCPUs, summing to 2.4 min.", "r²SCAN single point, 19 runs (spin-polarised): from 66 s (10 atoms, 60 k-points, light settings) to 8.2 min (10 atoms, 294 k-points) on 4 vCPUs (Intel Xeon), summing to 67 min.", "r²SCAN single point, 3 runs (20 atoms, 168 k-points, spin-polarised): 2.0 to 5.4 min each on 16 vCPUs (Intel Xeon), summing to 11 min.", "r²SCAN single point (10 atoms, 294 k-points, spin-polarised): 74 min on 4 vCPUs (Intel Xeon).", "r²SCAN relaxation (20 atoms, 168 k-points, spin-polarised, 6 steps): 7.4 min on 16 vCPUs (Intel Xeon).", "r²SCAN single point with band energies (20 atoms, 168 k-points, bands at 234 k-points, spin-polarised): 3.3 min on 16 vCPUs (Intel Xeon).", "Together these used 19 vCPU-hours."]}}